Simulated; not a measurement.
{"formula": "Sc6CrSb2", "space_group": "P-62m", "property": "magnetic ground state among collinear orders", "method": {"name": "r²SCAN", "program": "dft", "known_error": "On metals of V to Ni other than oxides and halides in our tests, it told rightly whether a magnet has a net moment or is an antiferromagnet in 82 of 96, made strong magnets' net moments 14% too large on average, and gave moments to 13 of 22 that have no magnetic order. Its competing phases and elements may have used any of our builds. Put on one zero, their energies agreed within 0.13 meV per atom in nine of ten, but about one magnetic run in fifty ended in another state."}, "notes": ["The moments are spins alone, and a site's is that within a sphere whose radius is about 0.4 of its atom's shortest bond.", "A label such as Sc1 counts that element's sites, in the structure's order.", "The values with spin–orbit coupling rest on a further run, with no atom moved and the spins started along c. All the others leave it out.", "The polarisation is averaged over about 0.1 eV.", "Moments that are too large can reverse the polarisation's sign, as they do in iron.", "r²SCAN puts the magnetic metals Cr, Fe and Co too low in energy beside many of their compounds, so one that has been made can seem unstable, most of all where that element is among its competing phases.", "In our tests r²SCAN made most magnetic metals' net moments too large, a few by over half. A weak moment can be several times too large, and even a large one may not be real."], "caution": "Some of these results are doubtful; see the notes after them.", "values": {"magnetic_order": "ferrimagnetic", "kind_of_order_is_decided_in_this_method": true, "net_moment_μB_per_formula_unit": 0.96, "magnetisation_T": 0.054, "site_moments_μB": {"Sc1": 0.45, "Sc2": 0.36, "Cr": -3.09}, "spin_polarisation_at_fermi_level_percent": 41, "with_spin_orbit": {"sizes_of_spin_moments_μB": {"Sc": {"from": 0.35, "to": 0.45}, "Cr": 3.1}, "net_spin_moment_μB_per_formula_unit": 0.87}, "without_it_on_the_same_k_points": {"sizes_of_spin_moments_μB": {"Sc": {"from": 0.35, "to": 0.45}, "Cr": 3.1}, "net_spin_moment_μB_per_formula_unit": 0.87}, "list_of_orders": [{"order": "parallel spins on Cr", "energy_meV_per_magnetic_atom": 0}, {"order": "spins opposed in none of the Cr–Cr pairs at 4.11 Å and 1/3 at 7.62 Å", "energy_meV_per_magnetic_atom": 55}, {"order": "spins opposed in none of the Cr–Cr pairs at 4.11 Å and 2/3 at 7.62 Å", "energy_meV_per_magnetic_atom": 104}, {"order": "spins opposed in all of the Cr–Cr pairs at 4.11 Å and none at 7.62 Å", "energy_meV_per_magnetic_atom": 110}]}, "structure": {"cell": {"a": 7.618, "c": 4.114}, "sites": [["Sc", "3f", 0.402, 0, 0], ["Sc", "3g", 0.762, 0, 0.5], ["Cr", "1a", 0, 0, 0], ["Sb", "2d", "1/3", "2/3", 0.5]], "relaxed_in": "r²SCAN", "starting_structure": "a calculated one from the Alexandria database"}, "ground_state": {"method": "r²SCAN", "program": "dft", "energy_above_hull_meV_per_atom": 7}, "notes_on_the_results": {"notes": ["By their coarse meshes of k-points, the list's energies can be several meV off.", "The largest moments, on Cr, are outweighed by an opposed spin that is spread over the other atoms and between them.", "This is the lowest state found from six collinear starts. The list's distances and energies, per Cr, are from rougher runs with fewer k-points, on the structure relaxed from parallel spins. With the two compared states relaxed and with the full k-points, the best other state of short period whose large spins aren't parallel (spins opposed in none of the pairs at 4.11 Å and 2/3 at 7.62 Å) lies 96 meV per Cr higher. An order that turns over less often, as with two layers up and two down, or unevenly, as with one spin in four, lies closer to parallel spins, at +55 meV per Cr in the rougher runs, but isn't counted as the best other state. The list leaves out further states, from +185 up."]}}